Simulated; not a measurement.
{"formula": "SrMn(PO4)2", "space_group": "P-3", "property": "effective masses", "method": {"name": "r²SCAN+U without spin–orbit coupling or phonons, as the bare bands' conductivity masses, averaged over each edge's carriers at 300 K", "program": "The DFT code and BoltzTraP2 26.3.1"}, "notes": ["A carrier's mass is the harmonic mean over directions.", "The distance to the next band is the least at one k-point, among the states within 0.1 eV of the edge.", "A density-of-states mass is that of one band with both spins which would hold as many carriers.", "The moments are held in their order, which a real crystal may have lost at 300 K. Another order, even of nearly the same energy, can halve or double a heavy mass.", "These masses can depend strongly on the U, and with the same U two codes differed by a quarter in one of our tests. Real carriers in such a crystal may hop as small polarons, which are left out.", "Coordinates of k are in the reciprocal axes of the conventional cell.", "The remaining notes are on the crystal's structure and ground state.", "In our tests on oxides, the gap in r²SCAN with a U missed measured ones by 0.5 eV on average, and was about as often too wide as too narrow.", "r²SCAN+U can choose the wrong magnetic order, or give one to a crystal that really has none."], "caution": "Some of these results are doubtful; see the notes after them.", "structure": {"cell": {"a": 4.75, "c": 7.247}, "sites": [["Sr", "1a", 0, 0, 0], ["Mn", "1b", 0, 0, 0.5], ["P", "2d", "1/3", "2/3", 0.2756], ["O", "2d", "1/3", "2/3", 0.067], ["O", "6g", 0.0504, 0.3358, 0.3415]], "relaxed_in": "r²SCAN+U (U = 1.7 eV on Mn)", "starting_structure": "a calculated one from the Alexandria database"}, "values": {"electron_mass_mₑ": 23, "electron_masses_by_direction_mₑ": {"in the ab plane": 20, "along c": 35}, "electron_density_of_states_mass_mₑ": 23, "effective_density_of_conduction_states_at_300_K_per_cm3": 2.7e+21, "conduction_bottom_at": "near k = (0.14, 0.14, 0.5)", "distance_to_the_next_conduction_band_of_its_spin_eV": 0.0, "distance_to_the_conduction_bottom_of_the_other_spin_eV": 0.7, "hole_mass_mₑ": 4.3, "hole_masses_by_direction_mₑ": {"in the ab plane": 3.8, "along c": 6.2}, "hole_density_of_states_mass_mₑ": 4.8, "effective_density_of_valence_states_at_300_K_per_cm3": 2.7e+20, "valence_top_at": "near k = (0.33, 0.33, 0.25)", "distance_to_the_next_valence_band_of_its_spin_eV": 0.0, "distance_to_the_valence_top_of_the_other_spin_eV": 0.05}, "ground_state": {"method": "r²SCAN+U", "program": "dft", "energy_above_hull_meV_per_atom": 16, "magnetic_order": "ferromagnetic", "kind_of_order_is_decided_in_this_method": false}, "notes_on_the_results": {"notes": ["A check of the slopes at some points suggests that the interpolation makes the electrons about 8% too heavy.", "The remaining notes are on the crystal's structure and ground state.", "The crystal lies 16 meV per atom above another structure of this formula, one from OQMD in space group C2/m.", "The magnetic order is undecided, since the lowest states are too close to rank with confidence."], "on_the_method": {"known_error": "We have no test on magnets or on bands as narrow as its electrons' and holes', whose masses depend strongly on the functional and the U, and whose real carriers often hop as small polarons."}}, "run_times": {"this_property": ["r²SCAN+U single point with band energies, 6 runs (12 atoms, 294 k-points, spin-polarised): from 9 s (bands at 1 k-point) to 25 s (bands at 320 k-points) on 16 vCPUs (AMD EPYC), summing to 1.9 min.", "BoltzTraP2, band interpolation and Boltzmann transport (12 atoms, 10 bands, 447 irreducible k-points): 11 s on 4 vCPUs (AMD EPYC).", "Together these used 30 vCPU-minutes."]}}